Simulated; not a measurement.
{"formula": "Cd3NpO6", "space_group": "R-3", "property": "relaxed structure and formation energy", "method": {"name": "r²SCAN+U (U = 1 eV on Np)", "program": "dft", "known_error": "On 18 oxides and halides of Np and Pu in our tests, each left out of the fit of its elements' energies, it missed measured formation enthalpies by 0.04 eV per atom on average, but, partly against estimated enthalpies, it put some halides 0.05 to 0.27 too low."}, "notes": ["A learned potential took the relaxation's first steps, and DFT finished it. No distortion of lower symmetry was looked for, except any that an order of spins or orbitals brings, so the crystal may be unstable against one.", "The values with spin–orbit coupling rest on a further run, with no atom moved and the spins started along c. All the others leave it out.", "The hull is built from a list of measured and predicted phases of these elements, in the same method. Most of those were relaxed by a learned potential and then loosely by DFT, which in a few left the potential's cell as it was.", "The energies of the metals with a U, and of O₂, F₂ and Cl₂, each have a shift that is fitted to measured formation enthalpies.", "A label such as Np1 counts that element's sites, in the structure's order.", "The formation energy is relative to hcp Cd, Np's fitted energy and O₂'s fitted energy.", "The moments on neptunium are the spins alone, without the orbital moment, which opposes the spin and is usually as large or larger. The real moments on neptunium, and their order, may be quite different, or they may vanish.", "Neptunium has no stable isotope, so this crystal is radioactive.", "The formation energy isn't corrected for spin–orbit coupling.", "In our tests on NpO₂ and PuO₂, the gap in r²SCAN+U was 0.9 to 1.4 eV too narrow (against the measured gaps in McCleskey et al., J. Appl. Phys. 113, 013515, 2013).", "With spin–orbit coupling a gap in r²SCAN+U is usually too narrow, so it needn't be nearer the real one than the gap without.", "r²SCAN+U can choose the wrong magnetic order, or give one to a crystal that really has none."], "caution": "Some of these results are doubtful; see the notes after them.", "values": {"formation_energy_eV_per_atom": -1.98, "energy_above_hull_meV_per_atom": 3, "band_gap_eV": 2.69, "gap_is_direct": false, "least_direct_gap_eV": 2.71, "density_g_per_cm3": 7.74, "volume_Å3_per_atom": 14.37, "magnetic_order": "ferrimagnetic", "kind_of_order_is_decided_in_this_method": false, "net_moment_μB_per_formula_unit": 0.0, "band_gap_with_spin_orbit_eV": 2.35, "dimensions_of_bonding": 3, "is_polar": false, "nearest_neighbours_Å": {"Np–O": 2.07, "Cd–O": 2.22}, "neighbours": {"Cd": "6 O at 2.22 to 2.43 Å", "Np1": "6 O at 2.07 Å [NpO₆ octahedron, angles 87 to 93°]", "Np2": "6 O at 2.08 Å [NpO₆ octahedron, angles 86 to 94°]", "O1": "1 Np at 2.07 Å and 3 Cd (1 at 2.23, 1 at 2.32 and 1 at 2.40 Å)", "O2": "1 Np at 2.08 Å and 3 Cd (1 at 2.22, 1 at 2.37 and 1 at 2.43 Å)"}, "shortest_distances_of_other_pairs_Å": {"Cd–Np": 3.33, "Cd–Cd": 3.46}, "lowest_mixture_of_other_formulas": [{"formula": "CdNpO4", "space_group": "Cmmm", "share_of_atoms": 0.6, "formation_energy_eV_per_atom": -2.417, "structure_is_by_analogy": true}, {"formula": "CdO", "space_group": "Fm-3m", "share_of_atoms": 0.4, "formation_energy_eV_per_atom": -1.331, "structure_is_from": "the Materials Project"}], "energy_above_that_mixture_meV_per_atom": 3}, "structure": {"cell": {"a": 9.445, "c": 11.164}, "sites": [["Cd", "18f", 0.0406, 0.2689, 0.2091], ["Np", "3a", 0, 0, 0], ["Np", "3b", 0, 0, 0.5], ["O", "18f", 0.0224, 0.1845, 0.8872], ["O", "18f", 0.0242, 0.1969, 0.4005]], "relaxed_in": "r²SCAN+U (U = 1 eV on Np)", "before_relaxation": {"source": "a calculated one from the Alexandria database", "space_group": "R-3", "cell": {"a": 9.562, "c": 11.322}, "sites": [["Cd", "18f", 0.0407, 0.2687, 0.209], ["Np", "3a", 0, 0, 0], ["Np", "3b", 0, 0, 0.5], ["O", "18f", 0.0216, 0.1841, 0.8885], ["O", "18f", 0.026, 0.1955, 0.4001]]}}, "notes_on_the_results": {"notes": ["The lowest orders that were compared lie within 1 meV per magnetic atom of each other, so in this method the crystal would order only below about 10 K, if at all, unless other pairs of spins couple more strongly.", "Through its 6 O, Cd shares edges with 4 Cd and 2 Np, and corners with 4 Cd (Cd–O–Cd 119 to 121°) and 2 Np. Through its 6 O, each Np shares edges with 6 Cd, and corners with 6 Cd.", "Another structure of this formula, one built by analogy in space group P2_1/c, lies 4 meV per atom below the crystal, which counts as a tie, and its volume is about 7% smaller.", "The relaxed crystal is itself among the listed phases, one from Alexandria.", "The magnetic order is undecided, since the lowest states are too close to rank with confidence. Its opposed Np moments are equal, as in an antiferromagnet, and it counts as ferrimagnetic only because no symmetry relates their sites.", "Occupations of the f shells' natural orbitals, out of 1 for each spin, with U = 1 eV on Np: Np1, majority 1.00, 0.37 × 3, 0.14, 0.13 × 2 and minority 0.26 × 2, 0.25, 0.14, 0.13 × 2, 0.00; Np2, majority 1.00, 0.37 × 3, 0.14, 0.13 × 2 and minority 0.27, 0.25 × 2, 0.13 × 3, 0.00. These 5f orbitals are found without spin–orbit coupling, which would mix them, so the real states are combinations of them.", "The electrons with a U may settle in several states, and this is the lowest that a search found in this cell.", "The band gap is indirect, from a point near k = (0.55, −0.25, 0.15) to the zone-boundary point k = (0.5, 0.5, 0). Both edges of the gap belong to the spin of the positive moments. The least direct gap within one spin lies at a point near k = (0.5, −0.25, 0.06). Here k is in the reciprocal axes of the conventional cell."]}, "run_times": {"relaxation_and_ground_state": ["The learned potential PET-OMat, first guess at the structure, which DFT may not use (20 atoms): 10 s on 4 vCPUs (Intel Xeon).", "r²SCAN+U single point, 8 runs (20 atoms): from 19 s (3×3×3 k-mesh, spin-polarised, light settings) to 75 s (32 k-points, spin-polarised) on 4 vCPUs (Intel Xeon), summing to 5.6 min.", "r²SCAN+U single point, 9 runs (spin-polarised): from 12 s (40 atoms, 16 k-points, light settings) to 2.0 min (80 atoms, 8 k-points, light settings) on 16 vCPUs (Intel Xeon), summing to 8.1 min.", "r²SCAN+U search for the lowest filling of the orbitals, 2 runs (20 atoms, 3×3×3 k-mesh, spin-polarised, light settings): 46 s to 7.5 min each on 4 vCPUs (Intel Xeon).", "r²SCAN+U relaxation (20 atoms, 32 k-points, spin-polarised, 6 steps): 1.8 min on 16 vCPUs (Intel Xeon).", "r²SCAN+U single point with band energies, 4 runs (20 atoms, spin-polarised): from 22 s (3×3×3 k-mesh, bands at 13 k-points) to 76 s (128 k-points, bands at 98 k-points) on 16 vCPUs (Intel Xeon), summing to 2.9 min.", "r²SCAN+U+SOC single point with band energies, 2 runs (20 atoms, 3×3×3 k-mesh): 2.5 min (bands at 13 k-points) and 18 min (with a search for the band edges over many further k-points) on 16 vCPUs (Intel Xeon).", "Together these used 9.9 vCPU-hours."]}}